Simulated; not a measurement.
{"formula": "IrTeSe4", "space_group": "C2/m", "property": "plasma frequency and Fermi velocity", "method": {"name": "r²SCAN+rVV10", "program": "The DFT code and BoltzTraP2 26.3.1", "known_error": "In our tests on 28 metals, its plasma frequencies missed the measured ones by 13% in the median and were mostly too high, most of all in the magnets Fe and FeSn, at 1.7 and 2.6 times the measured."}, "notes": ["BoltzTraP2 interpolated the bands from 1130 irreducible k-points. The sums over the Fermi surface are at 300 K, without spin–orbit coupling. The plasma frequency is Drude's, unscreened. All electrons are taken to have one mean free path λ, which isn't calculated. Correlations that make electrons heavier are left out."], "values": {"plasma_frequency_eV": 3.31, "rms_fermi_velocity_1e5_m_per_s": 5.22, "resistivity_times_mean_free_path_1e-16_ohm_m2": 24.1, "lowest_plasma_frequency_eV": 3.03, "highest_plasma_frequency_eV": 3.79, "resistivity_times_mean_free_path_along_best_axis_1e-16_ohm_m2": 18.5, "resistivity_times_mean_free_path_along_worst_axis_1e-16_ohm_m2": 29.6}, "structure": {"cell": {"a": 12.429, "b": 3.784, "c": 6.773, "beta": 119.91}, "sites": [["Ir", "2a", 0, 0, 0], ["Te", "2d", 0, 0.5, 0.5], ["Se", "4i", 0.1395, 0, 0.8334], ["Se", "4i", 0.3753, 0, 0.7413]], "relaxed_in": "r²SCAN+rVV10", "starting_structure": "a calculated one from the Alexandria database"}, "ground_state": {"method": "r²SCAN+rVV10", "program": "dft", "energy_above_hull_meV_per_atom": 56, "magnetic_order": "none"}, "notes_on_the_results": {"notes": ["The plasma frequency is 3.79 eV at 19° from c, 3.06 at 19° from the normal to the bc plane and 3.03 along b, with a root mean square of 3.31. On their own k-mesh, these sums have 0.36 states per eV and atom at the Fermi level.", "The resistivity times λ is 18.5 × 10⁻¹⁶ Ω m² at 18° from [10−1], 27.3 at 19° from [101] and 29.6 along b, with a harmonic mean of 24.1."]}, "run_times": {"this_property": ["r²SCAN+rVV10 single point with band energies, 5 runs (6 atoms, 384 k-points): from 10 s (bands at 153 k-points) to 23 s (bands at 1,130 k-points) on 16 vCPUs (AMD EPYC), summing to 74 s.", "BoltzTraP2, band interpolation and Boltzmann transport, 3 runs (6 atoms, 2 bands): from 3 s (153 irreducible k-points) to 6 s (1,130 irreducible k-points) on 4 vCPUs (AMD EPYC), summing to 13 s.", "Together these used 21 vCPU-minutes."]}}